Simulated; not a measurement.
{"material": "amorphous C₇₀Si₂₃H₇ at 2.629 g/cm³", "nominal_atomic_percent": {"C": 70.0, "H": 7.0, "Si": 23.0}, "how_its_cells_were_made": "Learned potentials (NEPs) cooled 6 melts of about 105 atoms (starting temperature 3900 to 4000 K) at 35 to 140 K/ps, at the stated density. Of several coolings of each, the amorphous one of lowest energy was annealed by the learned potential PET-MAD. The amorphous ones were 4 from NEP89. VASP, in r²SCAN+rVV10 without spin, then relaxed each glass's atoms at 0 K. Springs hindered gas molecules from forming while it was hot. The density is an input. So fast a quench leaves far more dangling bonds than a real film has, and the composition may really crystallise or unmix.", "cell": "Number 4 of 4. One cell's values scatter about the glass's.", "atoms_in_the_cell": {"C": 74, "H": 8, "Si": 24}, "structure": {"method": "A learned potential's quench, last relaxed in r²SCAN+rVV10 by our DFT code.", "cubic_cell_side_angstrom": 9.974, "positions_angstrom": {"C": [[7.86, 0.38, 3.57], [6.91, 6.91, 2.41], [0.8, 2.79, 9.32], [4.56, 2.2, 7.84], [6.06, 7.17, 6.5], [5.17, 3.1, 3.83], [7.31, 1.68, 3.61], [9.96, 5.32, 9.78], [5.65, 9.33, 3.4], [1.69, 6.82, 5.08], [2.46, 2.69, 6.64], [3.72, 3.18, 3.92], [1.58, 2.43, 2.87], [5.16, 5.59, 3.91], [3.8, 5.51, 4.47], [5.83, 0.29, 7.2], [9.27, 0.35, 8.68], [6.1, 4.64, 8.19], [6.43, 8.4, 8.61], [7.11, 4.38, 3.05], [0.33, 9.65, 8.03], [1.36, 8.06, 4.23], [9.75, 6.31, 3.6], [1.52, 4.44, 4.06], [6.65, 5.93, 5.93], [9.82, 6.22, 1.05], [9.64, 4.0, 2.19], [2.87, 4.62, 8.25], [5.89, 6.15, 0.29], [6.6, 4.64, 6.74], [7.07, 9.19, 3.51], [3.76, 0.67, 6.06], [1.44, 0.71, 5.47], [7.61, 5.54, 2.31], [5.62, 6.82, 3.29], [2.67, 8.93, 4.21], [3.77, 7.94, 4.47], [7.92, 6.07, 5.27], [6.12, 8.66, 0.11], [2.99, 2.19, 3.25], [2.12, 3.9, 7.19], [5.82, 4.35, 3.65], [7.79, 7.85, 3.25], [6.2, 7.21, 8.0], [6.74, 7.31, 0.83], [5.09, 0.69, 3.3], [2.77, 8.9, 8.73], [5.77, 6.03, 8.73], [9.33, 0.15, 3.54], [9.14, 5.49, 2.26], [0.72, 7.36, 2.94], [1.63, 9.71, 8.78], [5.73, 1.45, 7.94], [2.66, 0.16, 5.22], [0.79, 5.65, 4.58], [2.98, 7.83, 7.65], [6.91, 1.62, 8.83], [6.99, 9.49, 7.7], [1.23, 6.5, 1.65], [7.84, 0.52, 8.43], [5.87, 1.84, 3.61], [1.21, 3.97, 2.55], [3.13, 6.67, 4.71], [3.74, 1.05, 2.76], [4.36, 3.76, 0.8], [1.97, 4.92, 1.54], [3.64, 1.88, 6.81], [1.27, 2.02, 6.06], [0.08, 8.79, 6.82], [3.5, 4.91, 1.51], [4.83, 9.81, 6.39], [4.98, 8.02, 3.61], [3.02, 4.33, 4.29], [8.51, 6.9, 4.31]], "H": [[3.91, 4.94, 2.5], [6.24, 3.78, 6.15], [1.82, 7.13, 0.98], [0.24, 5.3, 5.46], [6.62, 7.98, 6.04], [7.56, 9.04, 6.89], [9.09, 8.3, 6.95], [4.98, 1.13, 0.5]], "Si": [[6.86, 0.43, 0.51], [7.29, 3.41, 9.31], [3.64, 6.28, 8.48], [0.4, 3.12, 7.44], [1.28, 7.3, 6.92], [8.52, 4.81, 6.61], [4.09, 6.5, 0.71], [9.36, 3.61, 0.28], [3.78, 1.94, 0.97], [4.46, 3.76, 8.8], [4.38, 8.05, 6.29], [3.93, 8.76, 0.38], [0.23, 9.4, 5.03], [6.31, 4.43, 1.11], [1.63, 4.45, 9.7], [9.52, 6.24, 8.23], [1.63, 1.25, 9.95], [8.43, 3.13, 3.45], [0.66, 0.88, 2.21], [9.39, 8.58, 2.43], [2.68, 9.59, 2.34], [0.59, 2.85, 4.51], [8.6, 7.5, 0.11], [9.12, 9.84, 0.49]]}}, "density": {"method": "It's an input.", "g_per_cm3": 2.63}, "pressure": {"method": "The static pressure at that density, in r²SCAN+rVV10 by our DFT code.", "known_error": "It was within 1.5 GPa of VASP's in 19 films. It depends on the quench, and isn't a prediction of a deposited film's stress.", "gpa": -0.7}, "thermal_conductivity": {"method": "Calculated by the harmonic theory of Allen and Feldman, in r²SCAN+rVV10 without spin, by our plane-wave PAW DFT code. That relaxed the cell's atoms again at its volume, to 0.003 eV/Å, and found its force constants by perturbation theory, at 500 eV and the k-point (¼, ¼, ¼). They were interpolated to 4×4×4 wavevectors. The long-ranged forces of the Born charges are left out in this cell, where the filled and empty levels at that k-point, which may be a defect's, lie within 0.5 eV, and the levels there are smeared by 0.05 eV. A mode's diffusivity sums its couplings to the others by the heat flux, and we gave that sum's delta function a Gaussian's standard deviation of 2.2 meV, which is four spacings of the lower half of the modes. The modes have Bose–Einstein statistics, and the structure is frozen at every temperature. Anharmonicity, the long free paths of sound waves, any electrons' heat and a film's interfaces are left out.", "known_error": "It failed its check, and can read far too low. For 17 films of silicon nitride, silicon and carbon at room temperature, it gave a median 0.7 of the measured value, and 0.4 to 1.0 for eight in ten. It told them apart no better than one constant does. Hydrogenated silicon came out at a third of the measured value, and a bulk diamond-like carbon at under a tenth. Three carbon films read 0.8 to 1.5 at room temperature, and 0.4 to 0.9 at 100 K.", "cautions": ["Some of these results are doubtful; see the notes after them."], "at_300_k_w_per_m_k": 1.18, "along_x_y_and_z_at_300_k_w_per_m_k": [1.35, 1.36, 0.824], "by_temperature_w_per_m_k": {"100 K": 0.393, "150 K": 0.651, "200 K": 0.868, "250 K": 1.04, "300 K": 1.18, "400 K": 1.37, "500 K": 1.48, "600 K": 1.56}, "notes_on_the_results": {"cautions": ["In this cell, halving or doubling the Gaussian changes the value at 100 K by 17%."]}}, "notes_on_the_results": {"remarks": ["2 of the 6 melts ended with crystallites or stacked layers, and are left out."]}, "run_times": ["r²SCAN+rVV10 relaxation, perturbation theory and Allen–Feldman sums in our DFT code (106 atoms): 390 s on 16 vCPUs (AMD EPYC)."]}